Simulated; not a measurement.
{"formula": "Dy2OsB6", "space_group": "Pbam", "property": "optical response and colour of a metal", "method": {"name": "r²SCAN", "program": "our DFT code", "known_error": "In our tests on 21 metals, its reflectance near 633 nm missed the measured one by 4 percentage points in the median, but by 19 to 28 in copper, TiN and AuAl₂, and in an earlier test by 38 in VN."}, "notes": ["The spectrum is that of independent particles, without local fields or spin–orbit coupling. The free electrons' damping isn't calculated, but taken as 0.1 eV. The transitions between bands are smeared by 0.1 eV, and their lifetimes, which would smooth peaks and dips, are left out.", "A reflectance is a flat surface's at normal incidence, and the colour is that of its mirror reflection in daylight. They and ε are means over polarisations. The film is free-standing and has that mean ε, and the sunlight is AM1.5G. The sphere is far smaller than the wavelength, and a value for a range is a mean over photon energy.", "The 4f electrons of Dy are held in the core, so every transition from or to them is missing.", "The lowest plasmon is taken as the first energy at which ε₁ rises through zero with an ε₂ under 2, or under 5 if that zero is sharp. The strongest peak of energy loss can lie far higher. Over 8 eV ε₁ often grazes zero, so the plasmon can be many eV wide, and another zero could have counted. Its energy hasn't been tested against measurement.", "The remaining notes are on the crystal's structure and ground state.", "Dy is calculated as trivalent, with its 4f electrons held in the core, so their moment and levels are left out. Its PAW file is pslibrary's, regenerated with an added f projector that was set by agreement with VASP.", "The ground state's values with spin–orbit coupling are our DFT code's without it, plus the changes that VASP finds in r²SCAN, since our DFT code can't add it with our PAW files that hold 4f electrons in the core."], "structure": {"cell": {"a": 9.142, "b": 11.507, "c": 3.653}, "sites": [["Dy", "4g", 0.0559, 0.1265, 0], ["Dy", "4g", 0.1778, 0.4137, 0], ["Os", "4g", 0.1374, 0.6785, 0], ["B", "4h", 0.0163, 0.2869, 0.5], ["B", "4h", 0.0536, 0.5673, 0.5], ["B", "4h", 0.1115, 0.969, 0.5], ["B", "4h", 0.1322, 0.8141, 0.5], ["B", "4h", 0.2097, 0.2328, 0.5], ["B", "4h", 0.2471, 0.58, 0.5]], "relaxed_in": "r²SCAN", "starting_structure": "a calculated one from the Materials Project"}, "values": {"unscreened_plasma_energy_of_free_electrons_eV": 1.7, "least_unscreened_plasma_energy_over_polarisations_eV": 1.25, "polarisation_of_plasmon_and_onset": "along a", "lowest_plasmon_eV": 20.24, "interband_onset_eV": null, "reflectance_percent": {"450 nm": 45, "550 nm": 44, "633 nm": 44, "650 nm": 44}, "permittivity_at_633_nm": {"ε1": 14, "ε2": 14}, "interband_ε2": {"0.5 eV": 15, "0.75 eV": 11, "1 eV": 10, "1.25 eV": 11, "1.5 eV": 13, "2 eV": 14, "3 eV": 14, "5 eV": 10}, "colour_CIELAB": {"L*": 73, "a*": -1, "b*": 0, "C*": 1}, "sunlight_absorbed_by_an_opaque_piece_percent": 56, "daylight_through_a_10_nm_film_percent": 27, "width_of_hyperbolic_range_eV": 0.0, "absorption_of_a_small_sphere_in_water_um2_per_um3": {"400 to 700 nm": 9.5, "700 to 1350 nm": 3.2}, "mean_interband_ε2_from_800_to_2500_nm": 12}, "ground_state": {"method": "r²SCAN", "program": "our DFT code", "energy_above_hull_meV_per_atom": 0, "magnetic_order_without_4f_moments": "none"}, "notes_on_the_results": {"notes": ["The free electrons' plasma energy is 1.70 eV (1.9 along a, 1.9 along b and 1.3 along c). The plasmon is given for light polarised along a, where the crystal conducts best. That polarisation's ε₁ first rises through zero at 0.52 eV, but with an ε₂ of 26 that is too damped to count as a plasmon. The lowest zero that is sharp, or has little loss, is the plasmon at 20.24 eV.", "Up to 8 eV, the mean ε₂ of the transitions between bands has a local peak of 16 at 2.5 eV. For light polarised along a, the ε₂ of the transitions between bands is already over 1 at 0.3 eV, the lowest energy that is looked at, so no onset is given. A clear window, in which it stays under 1 just above the plasmon, is looked for only where the plasmon lies under 5 eV.", "At 633 nm, depending on the polarisation, it reflects 42% along a, 46% along b and 43% along c, a contrast of 4 points.", "The absorption of a small sphere of it in water has no strong, clear peak between 0.5 and 5 eV, but rises to 35 μm² per μm³ by 5 eV. The sphere's plasmon needs ε₁ near −3.5 and a small ε₂.", "From 7.09 eV to 8 eV, the highest that is looked at, ε₁ is negative for one polarisation and positive for another, and that is the widest of several such stretches. But to count as hyperbolic it has to be larger in size than ε₂ in both, and no such range is 0.05 eV wide. Within that stretch it comes nearest at 7.99 eV, where ε is 1.8 + 8.5i along a, 1.3 + 7.9i along b and −0.66 + 7.9i along c."]}, "run_times": {"this_property": ["Our DFT code, r²SCAN single point with independent-particle optics (36 atoms, 162 k-points, 301 bands, k·p interpolation between the k-points): 2.1 min on 16 vCPUs (AMD EPYC)."]}}